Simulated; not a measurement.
{"material": "amorphous B₀.₈Si₀.₂O₀.₆₄N₀.₆₄ on GaAs", "family": "amorphous insulators on silicon, germanium and other cubic channels", "design": {"channel": "GaAs", "host": "B", "guest": "Si", "share": 0.2, "nitrogen": 0.5}, "what": "one cell of amorphous B₀.₈Si₀.₂O₀.₆₄N₀.₆₄", "formula": "B49N39O39Si12", "method": "Quenched from the melt with the learned potential PET-MAD, which also gave the vibrations, and relaxed with its cell in r²SCAN (our DFT code). The gap with vibrations is from one snapshot, so its difference from the gap at rest is noisy. A gap is at Γ. It passes over one filled level for every 20 anions, and up to as many empty ones that are spread over fewer than ten atoms. The optical permittivity is from r²SCAN in VASP.", "check_against_measurements": {"summary": "This method failed its check, against internal photoemission from one group on 12 channels and photoemission from seven groups on silicon. Between channels, a change in the insulator's conduction edge over the channel's valence edge was 0.68 eV off (root mean square), where 0.5 was allowed and predicting no change gives 0.70. A change of insulator was 0.69 eV off for electrons, against 0.64, and 0.87 for holes, against 0.92. Without silica, both were about twice as far off as predicting no change. Against internal photoemission, the conduction edges of insulators other than silica lay 0.5 eV too low on silicon, on average, and 0.5 eV too high on germanium. Barriers for holes were 0.7 eV too high on average, and Al₂O₃'s and HfO₂'s on silicon 0.9 to 2.3 eV too high. Nine of the alloy channels weren't compared, SiGe among them. The channel's gap, which the barrier for electrons subtracts, is unchecked, as are the density, the permittivity and the bonds.", "properties": {}}, "caveats": ["By our own rule, a cell is partly crystallised if its cations' strongest Bragg peak is over half a perfect crystal's. Glassy ones have 0.15 to 0.4 of it, and some lie between.", "The hybrid's gaps of these glasses can miss those of real films by about 2 eV either way. Silica's is 9.9 eV against a measured 8.9 (Afanas'ev and Stesmans, 2000)."], "quench_ps": 13.8, "partly_crystallised": false, "density_g_cm3": 1.725, "optical_permittivity_zz": 2.543, "gap_ev": {"r2scan": 4.442, "hse06": 5.318, "dielectric_dependent_pbe0": 7.369, "dielectric_dependent_pbe0_with_vibrations": 7.143}, "cations": {"B": {"anions_around": 2.837, "median_bond_angstrom": 1.393}, "Si": {"anions_around": 4.0, "median_bond_angstrom": 1.693}}, "largest_force_left_ev_angstrom": 0.045, "structure_from_learned_potential": {"lattice_angstrom": [[12.474, 0.0, 0.0], [0.0, 12.474, 0.0], [0.0, 0.0, 12.474]], "sites_fractional": [["O", 0.796, 0.6459, 0.3537], ["B", 0.9523, 0.8083, 0.0049], ["O", 0.4714, 0.9485, 0.6338], ["O", 0.7365, 0.6309, 0.6663], ["O", 0.7305, 0.2361, 0.738], ["B", 0.7097, 0.3214, 0.6697], ["Si", 0.053, 0.174, 0.7916], ["B", 0.382, 0.763, 0.0916], ["B", 0.49, 0.1317, 0.7825], ["N", 0.3675, 0.8285, 0.9987], ["O", 0.0928, 0.8628, 0.7256], ["O", 0.8258, 0.5756, 0.1508], ["O", 0.9354, 0.1325, 0.8312], ["B", 0.1838, 0.0608, 0.9117], ["O", 0.6593, 0.7157, 0.8276], ["N", 0.2249, 0.9498, 0.9118], ["N", 0.7413, 0.4265, 0.6954], ["O", 0.9268, 0.4368, 0.3782], ["B", 0.5549, 0.6763, 0.1697], ["N", 0.3042, 0.5348, 0.825], ["B", 0.5017, 0.2301, 0.9629], ["B", 0.1228, 0.3273, 0.7565], ["B", 0.7408, 0.5267, 0.6824], ["B", 0.8419, 0.747, 0.3622], ["O", 0.0515, 0.0751, 0.3417], ["N", 0.6044, 0.7891, 0.6783], ["Si", 0.5151, 0.8327, 0.586], ["O", 0.4884, 0.7387, 0.1177], ["O", 0.2942, 0.0463, 0.4001], ["B", 0.3156, 0.5968, 0.9214], ["B", 0.2136, 0.0675, 0.0955], ["Si", 0.1387, 0.1925, 0.5687], ["O", 0.9188, 0.9241, 0.7675], ["N", 0.5134, 0.2541, 0.0654], ["O", 0.0873, 0.5317, 0.3653], ["B", 0.3263, 0.8175, 0.6597], ["N", 0.3287, 0.3378, 0.8103], ["O", 0.1699, 0.4232, 0.7389], ["Si", 0.8751, 0.0469, 0.7545], ["N", 0.2843, 0.5642, 0.0256], ["O", 0.4314, 0.4438, 0.3737], ["O", 0.9548, 0.5445, 0.0156], ["N", 0.2969, 0.7177, 0.1587], ["B", 0.9908, 0.8884, 0.6902], ["Si", 0.9859, 0.2623, 0.1803], ["N", 0.3371, 0.8688, 0.3361], ["B", 0.4068, 0.6279, 0.6018], ["O", 0.4076, 0.4253, 0.0684], ["N", 0.4532, 0.5682, 0.69], ["B", 1.0, 0.4878, 0.3153], ["B", 0.3939, 0.5939, 0.7885], ["N", 0.9969, 0.4886, 0.1971], ["O", 0.725, 0.1202, 0.4988], ["O", 0.9926, 0.1326, 0.1767], ["N", 0.1005, 0.2809, 0.8611], ["N", 0.9778, 0.7326, 0.9309], ["Si", 0.3142, 0.7392, 0.2913], ["O", 0.5017, 0.8364, 0.8505], ["B", 0.5468, 0.2268, 0.1824], ["N", 0.3829, 0.575, 0.5047], ["B", 0.7278, 0.2283, 0.4898], ["N", 0.4959, 0.327, 0.2261], ["B", 0.2875, 0.2176, 0.4781], ["N", 0.4837, 0.0389, 0.3563], ["B", 0.498, 0.3644, 0.3342], ["B", 0.593, 0.0729, 0.3085], ["Si", 0.4617, 0.908, 0.3841], ["B", 0.8992, 0.8409, 0.1802], ["N", 0.5392, 0.8364, 0.4576], ["O", 0.7474, 0.0501, 0.7679], ["B", 0.1731, 0.5738, 0.3104], ["N", 0.0997, 0.3173, 0.2599], ["N", 0.182, 0.1335, 0.0031], ["O", 0.8335, 0.9714, 0.4537], ["B", 0.391, 0.0995, 0.3857], ["B", 0.0994, 0.0228, 0.4233], ["O", 0.4006, 0.0685, 0.7669], ["N", 0.1405, 0.0704, 0.8026], ["B", 0.0733, 0.0898, 0.2355], ["B", 0.491, 0.4582, 0.6686], ["N", 0.9295, 0.8761, 0.0813], ["Si", 0.8273, 0.3654, 0.3303], ["N", 0.0805, 0.2492, 0.676], ["B", 0.2591, 0.9453, 0.3748], ["O", 0.7359, 0.4509, 0.2966], ["B", 0.7467, 0.0342, 0.4307], ["Si", 0.1162, 0.4191, 0.1495], ["B", 0.3463, 0.628, 0.4084], ["B", 0.6753, 0.7058, 0.7171], ["B", 0.581, 0.7891, 0.7938], ["N", 0.5966, 0.1431, 0.226], ["O", 0.6804, 0.0143, 0.3479], ["O", 0.3784, 0.2056, 0.4164], ["N", 0.6277, 0.6207, 0.2121], ["B", 0.6855, 0.1375, 0.7426], ["O", 0.8597, 0.7818, 0.4674], ["O", 0.2725, 0.1756, 0.5787], ["O", 0.5697, 0.3208, 0.4048], ["N", 0.4862, 0.2217, 0.8582], ["O", 0.4206, 0.6785, 0.3435], ["N", 0.1963, 0.5391, 0.201], ["B", 0.2686, 0.4287, 0.791], ["B", 0.4407, 0.4785, 0.4782], ["O", 0.1749, 0.0758, 0.1987], ["B", 0.8827, 0.8833, 0.4989], ["B", 0.1399, 0.2929, 0.3543], ["O", 0.5112, 0.3853, 0.7487], ["B", 0.9222, 0.5341, 0.1276], ["Si", 0.1363, 0.2748, 0.9932], ["N", 0.2945, 0.9129, 0.7019], ["N", 0.9671, 0.9079, 0.5773], ["B", 0.9651, 0.6365, 0.971], ["N", 0.395, 0.6754, 0.8753], ["B", 0.3028, 0.4472, 0.0446], ["N", 0.3904, 0.747, 0.6142], ["N", 0.1814, 0.2633, 0.4495], ["O", 0.8719, 0.2974, 0.2283], ["N", 0.8743, 0.8063, 0.2729], ["O", 0.9193, 0.0885, 0.6376], ["O", 0.5796, 0.1132, 0.7264], ["N", 0.08, 0.0725, 0.5293], ["N", 0.5056, 0.4257, 0.5571], ["Si", 0.1813, 0.9408, 0.781], ["N", 0.6651, 0.2949, 0.5648], ["B", 0.4357, 0.3232, 0.8043], ["B", 0.9858, 0.0259, 0.5771], ["B", 0.2926, 0.9173, 0.9974], ["N", 0.032, 0.3196, 0.0703], ["B", 0.257, 0.6088, 0.1293], ["N", 0.239, 0.6528, 0.3671], ["Si", 0.7446, 0.5762, 0.2558], ["O", 0.1546, 0.9283, 0.4009], ["N", 0.2157, 0.374, 0.0549], ["O", 0.2834, 0.9818, 0.0872], ["O", 0.7923, 0.2762, 0.416], ["B", 0.4629, 0.3474, 0.1191], ["B", 0.4227, 0.7798, 0.906], ["B", 0.5795, 0.347, 0.5121], ["B", 0.3935, 0.9819, 0.7015]]}, "structure_after_r2scan": {"lattice_angstrom": [[12.661, -0.07, -0.157], [-0.07, 12.428, -0.239], [-0.157, -0.239, 12.469]], "sites_fractional": [["O", 0.7762, 0.65, 0.3434], ["B", 0.0276, 0.8155, 0.0611], ["O", 0.4633, 0.9484, 0.6337], ["O", 0.7249, 0.6354, 0.6817], ["O", 0.7266, 0.2375, 0.7331], ["B", 0.7082, 0.3263, 0.6717], ["Si", 0.0532, 0.1702, 0.7849], ["B", 0.3758, 0.7632, 0.0926], ["B", 0.4955, 0.1319, 0.7779], ["N", 0.3584, 0.8306, 0.0035], ["O", 0.0901, 0.8591, 0.7165], ["O", 0.8205, 0.5732, 0.1455], ["O", 0.9364, 0.1313, 0.8225], ["B", 0.1778, 0.0581, 0.9109], ["O", 0.6412, 0.7226, 0.8382], ["N", 0.2186, 0.9469, 0.9109], ["N", 0.7383, 0.431, 0.7085], ["O", 0.9217, 0.4515, 0.3706], ["B", 0.5482, 0.6684, 0.1553], ["N", 0.316, 0.5216, 0.8313], ["B", 0.5058, 0.2288, 0.9594], ["B", 0.1267, 0.3223, 0.7566], ["B", 0.7334, 0.5313, 0.6961], ["B", 0.8356, 0.7419, 0.3656], ["O", 0.0429, 0.0548, 0.3328], ["N", 0.5952, 0.7933, 0.6865], ["Si", 0.5114, 0.8336, 0.5881], ["O", 0.4814, 0.7341, 0.1111], ["O", 0.2957, 0.051, 0.3876], ["B", 0.3199, 0.5901, 0.9263], ["B", 0.2037, 0.0702, 0.0967], ["Si", 0.1405, 0.1892, 0.5623], ["O", 0.9181, 0.9228, 0.752], ["N", 0.5063, 0.2449, 0.0646], ["O", 0.0851, 0.5405, 0.3621], ["B", 0.325, 0.8192, 0.6556], ["N", 0.3379, 0.3251, 0.8005], ["O", 0.1783, 0.4153, 0.7414], ["Si", 0.8762, 0.0461, 0.7398], ["N", 0.286, 0.5598, 0.0286], ["O", 0.4279, 0.4397, 0.3727], ["O", 0.9515, 0.5574, 0.0145], ["N", 0.2955, 0.7182, 0.161], ["B", 0.9904, 0.886, 0.6775], ["Si", 0.982, 0.261, 0.1782], ["N", 0.3436, 0.8688, 0.3394], ["B", 0.4049, 0.6273, 0.6035], ["O", 0.399, 0.4136, 0.0695], ["N", 0.449, 0.5692, 0.6921], ["B", 0.9971, 0.4965, 0.3099], ["B", 0.3942, 0.5909, 0.7927], ["N", 0.9934, 0.4938, 0.1921], ["O", 0.7326, 0.1317, 0.4933], ["O", 0.984, 0.1309, 0.1762], ["N", 0.1003, 0.2784, 0.8592], ["N", 0.037, 0.7421, 0.98], ["Si", 0.3187, 0.738, 0.2944], ["O", 0.4851, 0.8416, 0.8519], ["B", 0.5417, 0.2216, 0.1823], ["N", 0.3824, 0.5727, 0.5045], ["B", 0.731, 0.2402, 0.4859], ["N", 0.4897, 0.3201, 0.226], ["B", 0.2864, 0.2174, 0.4743], ["N", 0.4856, 0.0433, 0.361], ["B", 0.4946, 0.361, 0.3338], ["B", 0.5903, 0.075, 0.3093], ["Si", 0.4668, 0.912, 0.3887], ["B", 0.9543, 0.8374, 0.2216], ["N", 0.542, 0.841, 0.4628], ["O", 0.7502, 0.05, 0.7461], ["B", 0.1712, 0.579, 0.3099], ["N", 0.0933, 0.3222, 0.2605], ["N", 0.1746, 0.1325, 0.0031], ["O", 0.8288, 0.9748, 0.4543], ["B", 0.3925, 0.1036, 0.3834], ["B", 0.0997, 0.0129, 0.4139], ["O", 0.4034, 0.0711, 0.7684], ["N", 0.1373, 0.0662, 0.8003], ["B", 0.0639, 0.0831, 0.2308], ["B", 0.4897, 0.4599, 0.6684], ["N", 0.0157, 0.8812, 0.1448], ["Si", 0.8251, 0.372, 0.3246], ["N", 0.0843, 0.2434, 0.6726], ["B", 0.2647, 0.9463, 0.3685], ["O", 0.7311, 0.4487, 0.2848], ["B", 0.7459, 0.0395, 0.429], ["Si", 0.1102, 0.4219, 0.148], ["B", 0.3485, 0.6265, 0.4093], ["B", 0.662, 0.7105, 0.7287], ["B", 0.5658, 0.7946, 0.8], ["N", 0.5917, 0.1387, 0.224], ["O", 0.6767, 0.0159, 0.3477], ["O", 0.3782, 0.21, 0.4175], ["N", 0.6185, 0.6078, 0.1931], ["B", 0.6855, 0.1366, 0.7305], ["O", 0.8349, 0.7834, 0.4709], ["O", 0.272, 0.1743, 0.5727], ["O", 0.5695, 0.3229, 0.4027], ["N", 0.5006, 0.2248, 0.8532], ["O", 0.4225, 0.6754, 0.3461], ["N", 0.1929, 0.542, 0.2003], ["B", 0.2788, 0.4165, 0.7905], ["B", 0.439, 0.4763, 0.4779], ["O", 0.166, 0.0855, 0.1982], ["B", 0.8737, 0.8843, 0.4955], ["B", 0.1381, 0.2955, 0.352], ["O", 0.514, 0.3899, 0.7479], ["B", 0.9176, 0.538, 0.1245], ["Si", 0.1296, 0.2725, 0.9933], ["N", 0.2916, 0.9135, 0.7023], ["N", 0.9675, 0.9053, 0.5642], ["B", 0.9936, 0.6479, 0.994], ["N", 0.3873, 0.6762, 0.8792], ["B", 0.2977, 0.4425, 0.0471], ["N", 0.3882, 0.7466, 0.6133], ["N", 0.1809, 0.2619, 0.4451], ["O", 0.8712, 0.299, 0.2257], ["N", 0.8984, 0.7912, 0.2901], ["O", 0.9255, 0.0876, 0.6278], ["O", 0.5801, 0.1091, 0.7187], ["N", 0.082, 0.0677, 0.5197], ["N", 0.5047, 0.4269, 0.5569], ["Si", 0.1785, 0.9374, 0.7778], ["N", 0.6683, 0.305, 0.5621], ["B", 0.4444, 0.3222, 0.7989], ["B", 0.9887, 0.0238, 0.5658], ["B", 0.2837, 0.9177, 0.0001], ["N", 0.0263, 0.3162, 0.0689], ["B", 0.2558, 0.6081, 0.1306], ["N", 0.2432, 0.6543, 0.3684], ["Si", 0.7349, 0.5725, 0.2432], ["O", 0.1631, 0.9247, 0.3933], ["N", 0.207, 0.3747, 0.0559], ["O", 0.2719, 0.984, 0.0903], ["O", 0.7934, 0.2899, 0.4147], ["B", 0.4546, 0.3378, 0.1194], ["B", 0.4124, 0.7831, 0.9099], ["B", 0.5806, 0.3515, 0.5108], ["B", 0.3896, 0.9824, 0.7032]]}, "run_times": ["r²SCAN and HSE06 on the channel's crystal in our DFT code (8 atoms): 46 s on 16 vCPUs (Intel Xeon).", "melt, quench and vibrations of the glass with PET-MAD, 6 runs (139 atoms): 1,446 to 3,220 s each on 4 vCPUs (AMD EPYC, Intel Xeon).", "r²SCAN relaxation of the glass in our DFT code, 6 runs (139 atoms): 175 to 737 s each on 16 vCPUs (AMD EPYC, Intel Xeon).", "levels of the glass in our DFT code, once with HSE06 and twice with dielectric-dependent PBE0, 6 runs (139 atoms): 303 to 923 s each on 16 vCPUs (AMD EPYC, Intel Xeon).", "melt and quench of the insulator on the channel with PET-MAD, 10 runs (280 atoms): 1,276 to 3,582 s each on 16 vCPUs (AMD EPYC).", "r²SCAN relaxation of the stack in our DFT code, 10 runs (280 atoms): 317 to 791 s each on 16 vCPUs (AMD EPYC, Intel Xeon)."]}